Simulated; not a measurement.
{"material": "amorphous In₂O₃", "defect": "N in place of O", "method": "These results are calculated by density functional theory, in the hybrid HSE06 unless a key names another functional. The film is modelled by 6 periodic cells, with no surface, which were chosen from 8 for a low energy and a wide gap. First the learned potential PET-MAD-S 1.6 quenched them from the melt at about 60 K/ps, with springs to keep hot anions from pairing. r²SCAN then aged each by keeping whichever of over 100 local disturbances lowered it, and r²SCAN+rVV10 relaxed it to zero stress. Plain r²SCAN then relaxed its atoms once more. Each site is a random O atom of a cell. The film only relaxes about the defect, and isn't melted or annealed with it, so an impurity that was there during growth may be bonded otherwise. Our plane-wave PAW DFT code relaxed each charge at fixed volume and spin, first in r²SCAN (500 eV) from distorted starts and from the neighbouring charges' structures, and then in HSE06 (450 eV) from the best of those, and at some sites also from the bond that two holes make in the cell with nothing added, at the k-point (¼, ¼, ¼), with Γ too for the band edges. Spin–orbit coupling and zero-point motion are left out. Charged cells have Kumagai and Oba's correction, and vertical levels that of Gake et al., both in our own code, with the film's dielectric constants from perturbation theory in r²SCAN, at Γ in one to three of its cells. A carrier that is trapped away from the defect gets a point charge of its own, even in a neutral cell. Where such a neutral has one pair and no spin, the defect's point charge is shifted by the dipole of the ions' moves. With a distant carrier the correction is rough, and can be off by more than the error stated below.", "known_error": "In our tests, mostly on vacancies, H and main-group guests in oxides and nitrides, a site's thermodynamic level in HSE06 moved by 0.05 eV in VASP at the same structures (root mean square), by 0.2 in a cell four times as large, and by 0.2 with 60% more starts, which moved a mean of six sites by 0.1. Most hardly moved, and a few by 1 eV or more. Those starts moved HSE06's vertical levels by 0.4 eV, and formation energies in both HSE06 and r²SCAN by 0.2, apart from two sites in Si₃N₄. Where we compared them, HSE06's gaps of such cells lay from about 1.5 eV under measured ones (SiO₂ and AlN) to about 1 over (Nb₂O₅), so whether a level near an edge is in a real film's gap isn't settled.", "check_against_measurements": "In HSE06, eleven vertical levels in amorphous oxides were 0.9 eV from measured absorption, photoemission and detrapping energies (root mean square), which misses our bar of 0.6, though an absorption also has the attraction that these leave out. The error in a change was 1.2 eV, against 2.1 for predicting none. HSE06's thermodynamic levels in two silicate glasses failed against redox potentials in melts: under 80% of pairs were in order, and changes were worse than predicting none. A melt compensates each charge and these cells don't, and the errors follow the defect's charge, by about 1 eV for each unit.", "definitions": "A level is the Fermi level at which two relaxed charges are equal in energy, whatever barrier lies between them. A vertical level keeps the atoms of its first charge, and has no attraction between electron and hole. Each method's edges are its own highest filled and lowest empty levels of the same cell with nothing added. They can be tail states, and they and the film's own traps can lie on the miscoordinated atoms that a fast quench leaves. U is the level at which a charge gains an electron less that at which it loses one. It is given only at sites where every carrier is on or beside the defect, so its mean needn't be the difference of the mean levels. A carrier counts as spread if under about half of it lies in a sphere of 15 atoms' volume. So small a cell can't hold a shallow, hydrogen-like state. A state with no unpaired electron is spin-restricted. Some vertical levels' final states were also tried with two unpaired electrons, of parallel or opposed spins, and the lowest that is on or beside the defect counts. Each method has its own state of each charge, which is the lowest that it found before any correction, except that one with a spread carrier has to be 0.7 eV lower to count, and one with a carrier trapped elsewhere 0.5 eV. Charges that weren't tried can be lower, as the film itself can trap further carriers. A bond is any contact within 0.45 Å of the covalent radii's sum that no third atom bridges at over 80°. But two cations, or two anions, that have two N or O neighbours in common count as bonded only if they share a filled orbital near the gap. Formation energies have the Fermi level at the method's own valence edge, and exchange atoms with N₂ molecules and O₂ molecules. They leave out what the glass itself gained, where undoing the defect shows a gain.", "charges_tried": ["+1", "0", "−1"], "sites": 6, "levels": [{"charges": "+1/0", "above_valence_edge_in_hse06_ev": {"mean": 1.94, "standard_deviation": 0.52, "sites": 6}, "below_conduction_edge_in_hse06_ev": {"mean": 0.18, "standard_deviation": 0.62, "sites": 6}, "above_valence_edge_by_site_in_hse06_ev": [1.46, 1.71, 2.06, 2.04, 1.49, 2.86], "above_valence_edge_where_all_carriers_are_on_or_beside_the_defect_in_hse06_ev": {"mean": 1.92, "standard_deviation": 0.58, "sites": 5}, "above_valence_edge_in_r2scan_ev": {"mean": 0.86, "standard_deviation": 0.51, "sites": 6}, "notes_on_hse06": ["At 1 of the 6 sites a carrier lies mainly on the film's atoms beyond the defect's first neighbours at charge +1, in a trap that the film has anyway or that the defect made.", "At 1 of the 6 sites it lies above the conduction edge, so charge 0 is at best metastable."]}, {"charges": "0/−1", "above_valence_edge_in_hse06_ev": {"mean": 1.55, "standard_deviation": 0.29, "sites": 6}, "below_conduction_edge_in_hse06_ev": {"mean": 0.57, "standard_deviation": 0.22, "sites": 6}, "above_valence_edge_by_site_in_hse06_ev": [1.77, 1.67, 1.91, 1.3, 1.49, 1.16], "above_valence_edge_in_r2scan_ev": {"mean": 0.92, "standard_deviation": 0.3, "sites": 6}, "notes_on_hse06": ["At 1 of the 6 sites neither charge is the lowest anywhere in the gap."]}, {"charges": "+1/−1", "above_valence_edge_in_hse06_ev": {"mean": 1.74, "standard_deviation": 0.21, "sites": 6}, "below_conduction_edge_in_hse06_ev": {"mean": 0.38, "standard_deviation": 0.29, "sites": 6}, "above_valence_edge_by_site_in_hse06_ev": [1.61, 1.69, 1.99, 1.67, 1.49, 2.01], "above_valence_edge_where_all_carriers_are_on_or_beside_the_defect_in_hse06_ev": {"mean": 1.76, "standard_deviation": 0.23, "sites": 5}, "above_valence_edge_in_r2scan_ev": {"mean": 0.89, "standard_deviation": 0.26, "sites": 6}, "notes_on_hse06": ["At 1 of the 6 sites a carrier lies mainly on the film's atoms beyond the defect's first neighbours at charge +1, in a trap that the film has anyway or that the defect made.", "At 1 of the 6 sites it lies above the conduction edge, so charge −1 is at best metastable."]}], "vertical_levels": [{"from_charge": "0", "to_charge": "+1", "above_valence_edge_in_hse06_ev": {"mean": -0.04, "standard_deviation": 0.21, "sites": 4}, "below_conduction_edge_in_hse06_ev": {"mean": 2.12, "standard_deviation": 0.14, "sites": 4}, "above_valence_edge_by_site_in_hse06_ev": [null, 0.02, 0.23, -0.19, null, -0.21], "notes_on_hse06": ["At 2 of the 6 sites there is no value, as a carrier lay away from the defect, the orbital nearest the gap wasn't the defect's, the changed state wasn't found on it, or a calculation failed. Any mean leaves such sites out.", "At 2 of the 6 sites it lies within the valence band."]}, {"from_charge": "0", "to_charge": "−1", "above_valence_edge_in_hse06_ev": {"mean": 2.65, "standard_deviation": 0.3, "sites": 5}, "below_conduction_edge_in_hse06_ev": {"mean": -0.55, "standard_deviation": 0.24, "sites": 5}, "above_valence_edge_by_site_in_hse06_ev": [null, 2.75, 3.12, 2.43, 2.59, 2.39], "notes_on_hse06": ["At 1 of the 6 sites there is no value, as a carrier lay away from the defect, the orbital nearest the gap wasn't the defect's, the changed state wasn't found on it, or a calculation failed. Any mean leaves such sites out.", "At 5 of the 6 sites it lies within the conduction band."]}, {"from_charge": "−1", "to_charge": "0", "above_valence_edge_in_hse06_ev": {"mean": 0.56, "standard_deviation": 0.22, "sites": 6}, "below_conduction_edge_in_hse06_ev": {"mean": 1.56, "standard_deviation": 0.16, "sites": 6}, "above_valence_edge_by_site_in_hse06_ev": [0.59, 0.72, 0.83, 0.38, 0.57, 0.24]}], "u_by_charge_in_hse06_ev": {"0": {"mean": -0.31, "standard_deviation": 0.79, "sites": 5}}, "states_in_hse06": [{"charge": "+1", "sites_by_where_its_carriers_lie": {"on or beside the defect": 5, "some trapped elsewhere in the film": 1}, "sites_where_it_is_the_lowest_of_the_charges_tried_somewhere_in_the_gap": 6, "sites_by_unpaired_electrons": {"0": 6}, "sites_with_a_new_bond_between_anions": {"N–O": 5, "O–O": 1}, "the_guests_spin_and_bonds_are_of": "the 5 of these sites with no carrier elsewhere", "bonds_of_the_added_N": {"In": {"mean_number": 3.0, "mean_length_angstrom": 2.21}, "O": {"mean_number": 1.0, "mean_length_angstrom": 1.49}}, "formation_energy_in_hse06_ev": {"mean": 2.98, "standard_deviation": 0.59, "sites": 6}, "formation_energy_in_r2scan_ev": {"mean": 4.0, "standard_deviation": 0.56, "sites": 6}}, {"charge": "0", "sites_by_where_its_carriers_lie": {"on or beside the defect": 6}, "sites_where_it_is_the_lowest_of_the_charges_tried_somewhere_in_the_gap": 2, "sites_by_unpaired_electrons": {"1": 6}, "sites_by_element_with_most_spin": {"N": 6}, "spin_on_the_added_N_where_the_state_has_unpaired_electrons": {"mean": 0.82, "standard_deviation": 0.03, "sites": 6}, "bonds_of_the_added_N": {"In": {"mean_number": 3.7, "mean_length_angstrom": 2.22}}, "formation_energy_in_hse06_ev": {"mean": 4.92, "standard_deviation": 0.11, "sites": 6}, "formation_energy_in_r2scan_ev": {"mean": 4.85, "standard_deviation": 0.11, "sites": 6}}, {"charge": "−1", "sites_where_it_is_the_lowest_of_the_charges_tried_somewhere_in_the_gap": 5, "sites_by_unpaired_electrons": {"0": 6}, "bonds_of_the_added_N": {"In": {"mean_number": 4.2, "mean_length_angstrom": 2.16}}, "formation_energy_in_hse06_ev": {"mean": 6.47, "standard_deviation": 0.32, "sites": 6}, "formation_energy_in_r2scan_ev": {"mean": 5.77, "standard_deviation": 0.34, "sites": 6}}], "film": {"cells": 6, "atoms_in_a_cell": {"In": 42, "O": 63}, "atoms_of_all_its_cells_by_number_of_bonds_in_r2scan": {"In": {"4": 3, "5": 90, "6": 153, "7": 6}, "O": {"3": 90, "4": 288}}, "density_in_r2scan_rvv10_g_per_cm3": 7.04, "static_dielectric_constant_in_r2scan": 15.31, "electronic_dielectric_constant_in_r2scan": 4.63, "gap_in_hse06_ev": 2.12, "gap_in_r2scan_ev": 1.12, "cells_found_to_trap_one_hole_stably_with_nothing_added_in_hse06": "6 of 6", "level_of_that_hole_above_valence_edge_in_hse06_ev": {"mean": 0.68, "standard_deviation": 0.09, "sites": 6}, "cells_found_to_trap_one_electron_stably_with_nothing_added_in_hse06": "0 of 6"}, "run_times": ["a batch of r²SCAN relaxations in our DFT code, 79 runs (105 atoms): 15 to 848 s each on 16 vCPUs (AMD EPYC).", "a batch of r²SCAN single points in our DFT code, 6 runs (105 atoms): 11 to 14 s each on 16 vCPUs (AMD EPYC).", "a batch of HSE06 relaxations in our DFT code, 32 runs (2 to 105 atoms): 13 to 884 s each on 16 vCPUs (AMD EPYC).", "a batch of HSE06 single points in our DFT code, 12 runs (105 atoms): 35 to 791 s each on 16 vCPUs (AMD EPYC).", "a further HSE06 single point in our DFT code, 2 runs (105 atoms): 412 to 505 s each on 8 vCPUs (Intel Xeon).", "a further HSE06 relaxation in our DFT code, 2 runs (105 atoms): 293 to 598 s each on 16 vCPUs (Intel Xeon).", "a further r²SCAN relaxation in our DFT code (105 atoms): 58 s on 16 vCPUs (Intel Xeon)."]}